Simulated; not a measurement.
{"formula": "Cu2InGaSe4", "space_group": "I-42m", "property": "Bader charges", "method": {"name": "r²SCAN, with Bader's analysis of the density", "program": "our DFT code", "known_error": "In our tests on over 100 crystals, our DFT code's and VASP's mean charges of an element differed by 0.01 e in the median, and by about 0.3 e at most, in perchlorates, where our DFT code's match a calculation with all the electrons."}, "notes": ["A Bader charge is not an oxidation state: in a salt it's usually smaller, and in an alloy it also counts how the atoms share the space.", "Our own script averages the atoms' charges, and gives any maximum of the density on a bond between two like atoms of a non-metal or metalloid to those atoms.", "The remaining notes are on the crystal's structure and ground state.", "r²SCAN puts Cu's and Ag's filled d levels too high, so such a compound's gap is typically 0.6 to 1.1 eV too narrow, and can close."], "values": {"mean_charges_e": {"Cu": 0.41, "In": 1.12, "Ga": 1.05, "Se": -0.75}, "mean_basin_volumes_Å3": {"Cu": 15.4, "In": 21.0, "Ga": 15.1, "Se": 29.5}}, "structure": {"cell": {"a": 5.708, "c": 11.356}, "sites": [["Cu", "4d", 0, 0.5, 0.25], ["In", "2a", 0, 0, 0], ["Ga", "2b", 0, 0, 0.5], ["Se", "8i", 0.2359, 0.2359, 0.3658]], "relaxed_in": "r²SCAN", "starting_structure": "a calculated one from the Alexandria database"}, "ground_state": {"method": "r²SCAN", "program": "our DFT code", "energy_above_hull_meV_per_atom": 5, "magnetic_order": "none"}, "run_times": {"this_property": ["Our DFT code, r²SCAN single point with Bader charges (8 atoms, 200 k-points): 11 s on 4 vCPUs (AMD EPYC)."]}}